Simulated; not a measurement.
{"film": "NiSi", "face": "NiSi(010)", "precursor": "Ni(iPr-amd)2", "co_reactants": ["SiH3N(CH3)2"], "abbreviations": {"HiPr-amd": "N,N'-diisopropylacetamidine, C8H18N2", "iPr-amd": "N,N'-diisopropylacetamidinate, C8H17N2"}, "about": "A calculated cycle of thermal atomic layer deposition (ALD), in growth on one face of the film itself, so it says nothing of nucleation on another material. Its values are calculated, and use a measurement only where they say so. The precursor and the process may never have been tried, and volatility wasn't calculated. * marks an adsorbed species, (g) a gas and (s) a solid. Formulas show which atoms are joined, and no multiple bonds.", "caveat": "In rev-vdW-DF2's tests of this slab with Cl, CO and an adatom, a finer k-mesh than the energies' moved an energy of adsorption by up to 0.01 eV (0.9%), a wider cell (where the site was the same) by 0.05 eV (3.9%), and more held layers by 0.03 eV (2.3%), where the percentages are of those energies' mean size. Large adsorbates in the wide cell also shift the top atoms sideways, by up to 0.5 Å, which those tests don't cover. ", "series": ["Thermal ALD on NiSi(010) with SiH3N(CH3)2, in which the metal's precursor changes", "Thermal ALD on NiSi(010) from Ni(iPr-amd)2, in which the co-reactant changes", "Thermal ALD from Ni(iPr-amd)2 and SiH3N(CH3)2, in which the film or its face changes"], "conditions": "Ni(iPr-amd)2 at 10 Pa for 2 s, then SiH3N(CH3)2 at 100 Pa for 10 s, each followed by 5 s in vacuum.", "method": {"slab": "The slab was cut from the crystal at rev-vdW-DF2's lattice (a = 5.156, b = 3.364, c = 5.600 Å), and is 6.7 Å thick, with its lowest 40% of atoms held and Ni and Si outermost. In rev-vdW-DF2 its surface energy is 16% above that of the lowest face that was tried, (111), at chemical potentials midway between those of the film's equilibria with its two neighbouring solids.", "dft": "Plane-wave PAW DFT in our DFT code. Each adsorbed fragment and each step was calculated alone on a slab about 11 to 14 Å wide. Learned potentials proposed poses and paths, and rev-vdW-DF2 gave the structures and the adsorbates' harmonic vibrations. r²SCAN+rVV10, optB88-vdW and RPBE are single points on those. optB88-vdW is close kin to rev-vdW-DF2, so their agreement shows little. RPBE has no dispersion, and can leave a molecule unbound on those structures, which acts as a false barrier to its landing, so its kinetics means little for bulky precursors.", "network": "The steps were listed by rule: the loss of each ligand, the scissions of small fragments, chosen transfers of H and of ligands, and the ways to volatile products. A step outside that list may be faster. A metal complex or silane that any of our cycles doses is taken only in the pose in which it lands, even where a step makes it on the face. Some have a form that is lower by 0.2 to about 2 eV, so such a step can be far too slow. A larger ligand breaks down only by the one or two routes that a rough search with the learned potential PET-MAD found easiest, and takes H in one order. That choice matters: for one Ru precursor, adding other cycles' carbon fragments cut the growth 7 to 600 times, and the precursor's own deposition thousands of times.", "rates": "Harmonic transition-state theory, on the adsorbates' own modes less a saddle's lowest, with those under 50 cm⁻¹ raised to that, and ideal gases with their full entropy. There's no tunnelling, and equivalent paths count once. Diffusion and a molecule's landing in its adsorbed state are assumed to have no barrier. An atom joins or leaves a solid, with no barrier, as a bare adatom. On a flat face a lone one usually lies well above the solid, so the last ligand may leave more easily at a real step or island. A metal atom can also do so with one of the face's O, as at a kink, and in a further run with one halogen. Either can give etching, which may or may not be real. Where DFT's layers of a compound film's own elements, or of Al or Zn, gather into islands, atoms also pass straight between those and the solids, which can speed etching as well as growth, though a step's values are a lone adatom's. Other atoms first have to leave theirs.", "simulation": "Our own mean-field rate equations, with 15 sites a nm² and nothing fitted to measurements, ran from the clean face for up to 100 cycles. Residues can go on building up for thousands, so even a growth that isn't marked as still changing may later fall, or stop. By-products never return, one with a metal, Si or B but no C or H leaves no faster than its vapour pressure in that functional allows (where it isn't also a reactant, and the calculated solids and 100 Pa of O2 can make it up; RPBE's is often many powers of ten above the others', and can give false etching), and the face keeps its structure. In a cycle, residues stay on top and block the face, and a solid that their chemical potentials favour is only noted. The precursor was also run by itself, on the steps that all its cycles on this face share, and once more with its metal's carbides, nitrides, oxides and phosphides free to grow and one atomic layer of the film within reach. Any carbon of its own can also become graphite, with no barrier, in a third such run, and in no other. In those three its own O, and its N except on a nitride, are crowded as its other fragments are. No other solid has a surface of its own, so the model can miss the growth of an oxide that ends a real window. The cycles ended sooner only where they repeated exactly, or were very slow to integrate. Any others are marked as still changing if their deposit varied by over 5% plus 0.005 atoms a nm² in the last 30, unless they swing. A swing's mean can depend on the time steps. The metal and each calculated compound of the film's two elements can grow, with no barrier to nucleation or to mixing, though a bare metal atom reaches a compound only through its pure solid, and one atomic layer of the earlier film can react in each cycle, or in the whole of a reactant's run by itself. Many windows rest on that depth. Si or B that nothing takes up stays adsorbed, so its dose limits itself by assumption. Bare foreign adatoms that are under 1e-20 a site name no solid, unless the face also holds islands of them, or bare carbon chains.", "crowding": "A fragment's binding weakens as in DFT's layers of it, or of one with the same two or more atoms other than H, and steeply beyond the densest, which a small cell can make too sharp for a large ligand. Any other, and NH3, is raised by the layer's spreading pressure times its van der Waals footprint, and if it's volatile by at most its binding. Any attraction in DFT's layers is left out, unless single atoms gather into islands. A gas with a calculated vapour pressure counts as volatile above 1e-4 Pa, a sharp switch that can itself start or stop the growth. Only this cycle's own layers lend their curves, so another cycle on this face may crowd the same fragment differently. A molecule that may lie on top of the layer takes almost no room, so one that evaporates slowly can pile up past a layer. A metal complex's saddle is raised as its reactants are, and any other by the mean of its two sides. There are no hydrogen bonds between unlike species, so NH3 and H2O are hindered too much. In 5678 of our rev-vdW-DF2 calculations of a fragment or a saddle in a layer of another, made after this rule was chosen, the mean rise was 0.52 eV, and 0.80 eV by this rule, whose mean error was 0.50 eV (77% of the rises' mean size). 40% of those layers were of O, CO, Cl or F, and 75% on pure metals. A full layer can jam, since a step's products need their whole size in it, which can give a false lack of growth. Growth can be very sensitive to those sizes: making one residue 7% smaller cut one cycle's a hundredfold, and giving fragments that differ only in H their own sizes, in place of one, moved some onsets by over 200 K, in several functionals alike. The model also assumes that H crowds only H, that bare metal atoms crowd only each other, that a co-reactant's own O, N, halogen, Si, B, Al or Zn species crowd only each other (but for O beside a halide or oxide precursor), and that all the rest crowd each other. In DFT's layers those groups do crowd each other. The assumption stands in for a real layer's defects and for reactions on top of it, so the groups' amounts can add up to more than a real face holds. One further run has a single group. Where a layer was calculated in two cells, and its lone fragment binds more strongly in the wider one than in the narrower, that gain is left out, as is any smaller repulsion."}, "checks_against_measurements": ["This model missed our pass mark against published processes (70% of each outcome right, and temperatures within 50 K, better than guessing their median and 75% in order). So did an earlier version, whose cases guided its changes. It ran at its own doses, on flat faces, and is fitted to no case, but wasn't built blind to any. Growth counted, self-limited or not, at any temperature that the paper tried, unless one foreign solid stayed favoured. The figures are rev-vdW-DF2's. Its new cases are too few for a pass. Of 6 processes that grew the metal, it grew it in 3, but all of those are just old cases with one more dose. In 6 that grew an oxide or a nitride, it grew no metal, but nothing else either. For 7 precursors, its temperatures of decomposition were a mean 219 K from the published ones (42% of the absolute temperature; +162 K with its sign), or 120 K (23%; +40 K) if their carbon can become graphite, against 85 K for guessing their median. Many of the published ones are only upper bounds, and one is disputed. On the old cases, which are no test of the changes, it grew the metal in 19 of the 24 that did (RPBE in 4, and rev-vdW-DF2 in 2 if every adsorbate crowds every other), and wrongly in 3 of the 11 that didn't. It was off by 78 K (16%; +58 K) in 18 lowest reported temperatures of growth, against 47 K for guessing, and by 267 K (50%; +255 K) in 8 of decomposition, or 126 K (24%; +37 K) with graphite, against 86 K. Temperatures outside 50 to 650 °C count as those ends, and without graphite 9 of the 15 precursors didn't decompose below 650 °C. Most of the processes that grew the metal burn the ligands of Ru, Rh or Ir, and none confirms the model's growth from a chloride, or of a silicide or an aluminide.", "The model also missed our pass mark on published processes for Co, Cu, Ni, Pt, W and four nitrides, with no silicide or aluminide among them. They were listed beforehand, but the model was then changed after runs on closely related cycles, and a few weren't calculated. In rev-vdW-DF2 it grew the metal in 13 of 15 that did (7 if every adsorbate crowds every other, and 4 in RPBE), though two of those were only a Cu precursor's own decomposition. The count stayed at 13 until more of nitrogen's steps were added, which made it 14, but that came after these results had been seen, so the gain is no test. It grew the metal in just 2 of 12 more that had been set aside as poorer tests. It grew a conducting nitride in 2 of 10 that did, and only from 450 °C. Of 28 that gave an oxide, another nitride or nothing, it wrongly grew the conductor in 11 (4 with that crowding), and nothing in 14. With O₂ or O₃ as the only co-reactant, all 12 processes of Co, Cu, Ni and W really gave oxides, but it gave the metal in 7. It was off by a mean 122 K (23% of the absolute temperature; +89 K with its sign) in 11 lowest reported temperatures of growth, most of all on the nitrides, against 79 K for guessing their median. In 11 temperatures of decomposition, many only bounds and none on Cu or Ni, it was off by 264 K (51%; +264 K), or 135 K (26%; +84 K) with graphite, against 66 K. Those figures count as 650 °C the 2 that didn't grow below that, and the 7 that didn't decompose (1 with graphite).", "Against the tabulated enthalpies of 26 whole reactions of 12 precursors (halides, carbonyls and RuO₄), for each molecule of precursor, the mean absolute error was 1.57 eV (47% of the mean size) in rev-vdW-DF2, 1.59 (47%) in r²SCAN+rVV10, 1.94 (57%) in optB88-vdW and 1.76 (52%) in RPBE. Every one was too far uphill in every method, so the methods' spread doesn't show this error. VASP repeated three of them in all but RPBE, and was a further 0.05 to 0.36 eV uphill (2% to 13% of the error). In rev-vdW-DF2, 93 differences between them of over 0.3 eV (5.1 on average) were 15% off, and 95% had the right sign. So rev-vdW-DF2 missed our pass mark (0.5 eV and 15%). For 3 that burn two precursors' ligands, the mean absolute error was 5.53 eV (8.9% of the mean size) in rev-vdW-DF2, 4.46 (7.1%) in r²SCAN+rVV10, 5.67 (9.1%) in optB88-vdW and 4.88 (7.8%) in RPBE. So rev-vdW-DF2 missed our pass mark (the same).", "Against 15 barriers of small molecules on Ru, Rh, Ir and NiAl, derived from measurements (three are those of functionals that match molecular beams, one of them RPBE), the mean absolute error was 0.41 eV (46% of the mean size) in rev-vdW-DF2, 0.50 (55%) in r²SCAN+rVV10, 0.35 (39%) in optB88-vdW and 0.16 (18%) in RPBE. On average rev-vdW-DF2 put the 7 from the gas 0.56 eV (77%) too low, the 5 splittings on the surface 0.29 eV (31%) too low and the 3 recombinations 0.28 eV (22%) too high. In rev-vdW-DF2, 29 differences between them of over 0.2 eV (0.87 on average) were 58% off, and 86% had the right sign. So rev-vdW-DF2 missed our pass mark (0.2 eV and 25%, with differences under 50% off and 85% right in sign). RPBE met it. Trends between faces are barely tested. No measured case had a halogen, a precursor or a large ligand, or was on Mo or a silicide.", "Against 9 binding energies of H, O and small molecules on Ru, Rh and Ir, derived from measurements, the mean absolute error was 0.33 eV (29% of the mean size) in rev-vdW-DF2, 0.49 (43%) in r²SCAN+rVV10, 0.33 (29%) in optB88-vdW and 0.29 (25%) in RPBE. In rev-vdW-DF2, all of them were too strong. RPBE's error is mostly that of NH₃ and two alkanes, which it binds too weakly or not at all. In rev-vdW-DF2, 7 differences between them of over 0.2 eV (0.61 on average) were 25% off, and 100% had the right sign. So rev-vdW-DF2 missed our pass mark (0.2 eV and 25%, with differences under 50% off and 85% right in sign). Trends between faces are barely tested. No measured case had a halogen, a precursor or a large ligand, or was on Mo or a compound."], "this_network": {"fragments": 98, "steps": {"with a saddle": 137, "with no saddle on their lowest proposed path": 1, "with an estimated top": 1}, "layers": 16}, "how_steps_are_given": "Each functional's list is the reaction energy and the barrier (electronic, in eV), and log10 of the rate constant per second at 200, 300 and 400 °C. All are for the bare face, and count from reactants that lie apart, so crowding changes them. A rate is the constant times each reactant's coverage, and a landing's is for one site at its dose's pressure. The bonds and the prefactor are rev-vdW-DF2's, and the prefactor goes with the electronic barrier at 300 °C. The lists of fastest steps rank only scissions, chosen transfers and desorption, and not additions or most other reverse steps, which may be faster.", "cycle": {"simulation": "rev-vdW-DF2's at 350 °C", "outcome": "growth, off the film's composition, with solid SiC favoured; the deposit rises steeply with a longer dose of Ni(iPr-amd)2, to several layers", "its last cycle's balance for each Ni atom, to two figures, without traces but with side reactions, which an endless supply of gas can make huge": "Ni(iPr-amd)2(g) + 2 SiH3N(CH3)2(g) → NiSi2(s) + 0.26 CH3CH(CH3)NCHCH3(g) + 1.6 CH3CH(CH3)NCCH2(g) + 0.46 CH3CCH(g) + 1.1 CH3CN(g) + 1.5 C2H4(g) + 0.36 C2H2(g) + 3 HCN(g) + 9.6 H2(g)", "route": "One closed route along that cycle's net flows, for one unit of NiSi2. Others run beside it, so its net reaction needn't be the balance.", "net": {"reaction": "Ni(iPr-amd)2(g) + 2 SiH3N(CH3)2(g) → NiSi2(s) + 2 CH3CH(CH3)NCCH2(g) + 3 C2H4(g) + 4 HCN(g) + 9 H2(g)", "electronic energy, and free energy at 200, 300 and 400 °C with each gas at 1 bar, in eV": {"rev-vdW-DF2": [12.55, 0.19, -1.94, -4.09], "r²SCAN+rVV10": [14.0, 1.64, -0.5, -2.64], "optB88-vdW": [12.55, 0.18, -1.95, -4.09], "RPBE": [9.88, -2.48, -4.61, -6.76]}, "agreement": "The functionals agree on the sign at 300 °C, where they differ by up to 4.11 eV, or 183% of its mean size.", "by_other_methods": {"about": "Enthalpy at 298 K, partly from measurement. The gases and the solid's free atoms are in each method, in Gaussians, with rev-vdW-DF2's vibrations. The atoms condense by their elements' measured enthalpies of sublimation (CRC Handbook, 2000), and a compound forms from its elements in rev-vdW-DF2. It has no spin–orbit coupling, whose lowering of a heavy atom would put deposition further downhill. No rate or simulation uses it. Against the tabulated enthalpies of 12 reductions of gaseous halides and oxides by H₂, the mean absolute error was 0.46 eV (20% of the mean size) in ωB97M-V, 0.55 (23%) in ωB97M(2) and 0.35 (15%) in CCSD(T). So ωB97M-V missed our pass mark (0.5 eV and 15%). On the 26 reactions by which the slabs' methods were checked, the mean absolute error was 0.72 eV (21% of the mean size) in ωB97M-V, 0.85 (25%) in ωB97M(2) and 0.32 (9.4%) in CCSD(T). On the 3 that burn ligands, the mean absolute error was 1.68 eV (2.7% of the mean size) in ωB97M-V, 1.68 (2.7%) in ωB97M(2) and 0.32 (2.1%) in CCSD(T) (on the 1 that gave a value). No scored case had Rh or Ir. The double hybrid ωB97M(2) can break down on Ni and Co complexes: it gives 4.0 eV for Ni(CO)4 → Ni + 4 CO, over twice CCSD(T)'s 1.9. No scored case had Co.", "enthalpy_at_25_°C_eV": {"ωB97M-V": 10.78, "ωB97M(2)": 10.78}}}, "doses": [{"dose": "Ni(iPr-amd)2", "sum": "Ni(iPr-amd)2(g) + 2 Si* → NiSi2(s) + 2 CH3CH(CH3)NCCH2(g) + 3 C2H4(g) + 2 H2(g) + 2 N*", "steps": [{"step": "Ni(iPr-amd)2(g) → Ni(iPr-amd)2*", "rev-vdW-DF2": [-4.24, 0.0, 3.6, 3.6, 3.6], "r²SCAN+rVV10": [-4.64, 0.0, 3.6, 3.6, 3.6], "optB88-vdW": [-4.41, 0.0, 3.6, 3.6, 3.6], "RPBE": [0.0, 0.4, -0.7, -1.4]}, {"step": "Ni(iPr-amd)2* → Ni(iPr-amd)* + iPr-amd*", "rev-vdW-DF2": [-2.22, 0.11, 10.6, 10.8, 11.0], "r²SCAN+rVV10": [-2.45, 0.02, 11.6, 11.7, 11.7], "optB88-vdW": [-1.96, 0.29, 8.6, 9.2, 9.6], "RPBE": [0.0, 13.0, 12.9, 12.8], "bonds_at_the_saddle": "Ni–N 2.11 Å", "log10_prefactor": 11.8}, {"step": "Ni(iPr-amd)* → Ni* + iPr-amd*", "rev-vdW-DF2": [-0.06, 2.6, 4.4, 5.6], "r²SCAN+rVV10": [-0.13, 1.1, 1.3, 3.3, 4.7], "optB88-vdW": [-0.14, 0.87, 3.7, 5.3, 6.4], "RPBE": [-0.5, 1.9, 3.5], "bonds_at_the_saddle": "Ni–N 3.81 Å", "log10_prefactor": 13.0}, {"step": "iPr-amd* → CH3CH(CH3)NCCH3* + CH3CH(CH3)N*", "times": "2", "rev-vdW-DF2": [-0.78, 0.8, 4.7, 6.1, 7.1], "r²SCAN+rVV10": [-0.92, 0.81, 4.6, 6.0, 7.0], "optB88-vdW": [-0.82, 5.2, 6.5, 7.4], "RPBE": [-0.73, 0.94, 3.2, 4.8, 6.0], "bonds_at_the_saddle": "C–N 2.13 Å", "log10_prefactor": 13.1}, {"step": "CH3CH(CH3)NCCH3* → CH3CH(CH3)NCCH2* + H*", "times": "2", "rev-vdW-DF2": [0.05, 0.94, 4.1, 5.6, 6.7], "r²SCAN+rVV10": [-0.1, 0.92, 4.4, 5.8, 6.9], "optB88-vdW": [0.08, 1.04, 3.1, 4.7, 5.9], "RPBE": [0.22, 1.11, 2.3, 4.1, 5.4], "bonds_at_the_saddle": "C–H 1.69 Å", "log10_prefactor": 13.9}, {"step": "CH3CH(CH3)NCCH2* → CH3CH(CH3)NCCH2(g)", "times": "2", "rev-vdW-DF2": [2.9, 2.9, -10.9, -5.6, -2.0], "r²SCAN+rVV10": [3.32, 3.32, -15.3, -9.3, -5.1], "optB88-vdW": [2.9, 2.9, -10.8, -5.6, -2.0], "RPBE": [1.47, 1.47, 4.4, 7.0, 8.7], "log10_prefactor": 19.9}, {"step": "CH3CH(CH3)N* → CH3C(CH3)N* + H*", "times": "2", "rev-vdW-DF2": [0.19, 1.03, 3.7, 5.3, 6.4], "r²SCAN+rVV10": [0.14, 1.08, 3.0, 4.8, 6.0], "optB88-vdW": [0.19, 1.03, 3.6, 5.2, 6.4], "RPBE": [0.1, 1.08, 3.0, 4.8, 6.0], "bonds_at_the_saddle": "C–H 1.61 Å", "log10_prefactor": 14.3}, {"step": "CH3C(CH3)N* → CH3C(CH2)N* + H*", "times": "2", "rev-vdW-DF2": [-0.14, 0.78, 5.1, 6.3, 7.1], "r²SCAN+rVV10": [-0.32, 0.79, 5.1, 6.2, 7.1], "optB88-vdW": [-0.12, 0.79, 5.0, 6.2, 7.0], "RPBE": [0.2, 0.99, 3.0, 4.5, 5.6], "bonds_at_the_saddle": "C–H 1.58 Å", "log10_prefactor": 13.2}, {"step": "CH3C(CH2)N* → CH2C(CH2)N* + H*", "times": "2", "rev-vdW-DF2": [-0.12, 0.67, 6.5, 7.5, 8.2], "r²SCAN+rVV10": [-0.26, 0.65, 6.7, 7.7, 8.4], "optB88-vdW": [-0.09, 0.77, 5.4, 6.6, 7.5], "RPBE": [0.02, 0.8, 5.1, 6.4, 7.2], "bonds_at_the_saddle": "C–H 1.57 Å", "log10_prefactor": 13.4}, {"step": "CH2C(CH2)N* → CH2C(CH)N* + H*", "times": "2", "rev-vdW-DF2": [0.55, 1.2, 1.7, 3.7, 5.1], "r²SCAN+rVV10": [0.51, 1.24, 1.2, 3.2, 4.7], "optB88-vdW": [0.56, 1.25, 1.1, 3.2, 4.6], "RPBE": [0.66, 1.31, 0.4, 2.6, 4.2], "bonds_at_the_saddle": "C–H 2.02 Å", "log10_prefactor": 14.2}, {"step": "CH2C(CH)N* → CH2CCH* + N*", "times": "2", "rev-vdW-DF2": [-0.86, 1.38, -0.6, 1.9, 3.7], "r²SCAN+rVV10": [-1.09, 1.48, -1.6, 1.1, 3.0], "optB88-vdW": [-0.89, 1.34, -0.1, 2.3, 4.0], "RPBE": [-0.83, 0.0, 2.4, 4.1], "bonds_at_the_saddle": "C–N 2.19 Å", "log10_prefactor": 14.1}, {"step": "CH2CCH* → CH2C* + CH*", "times": "2", "rev-vdW-DF2": [0.06, 1.7, -4.1, -1.0, 1.1], "r²SCAN+rVV10": [0.0, 1.89, -6.2, -2.8, -0.3], "optB88-vdW": [0.04, 1.73, -4.5, -1.3, 0.9], "RPBE": [0.05, 1.66, -3.7, -0.7, 1.4], "bonds_at_the_saddle": "C–C 2.06 Å", "log10_prefactor": 13.9}, {"step": "CH2C* + H* → CH2CH*", "times": "2", "rev-vdW-DF2": [0.07, 1.05, 2.3, 4.2, 5.5], "r²SCAN+rVV10": [0.11, 1.16, 1.2, 3.2, 4.7], "optB88-vdW": [0.11, 1.15, 1.2, 3.3, 4.7], "RPBE": [0.06, 1.07, 2.1, 4.0, 5.3], "bonds_at_the_saddle": "C–H 1.76 Å", "log10_prefactor": 13.4}, {"step": "2 CH* → C2H2*", "rev-vdW-DF2": [-0.01, 1.12, 0.7, 2.8, 4.3], "r²SCAN+rVV10": [0.09, 1.3, -1.2, 1.2, 2.9], "optB88-vdW": [0.01, 1.17, 0.2, 2.3, 3.9], "RPBE": [-0.07, 1.12, 0.7, 2.8, 4.3], "bonds_at_the_saddle": "C–C 2.19 Å", "log10_prefactor": 12.6}, {"step": "C2H2* + H* → CH2CH*", "rev-vdW-DF2": [0.05, 0.82, 4.9, 6.3, 7.3], "r²SCAN+rVV10": [0.13, 0.94, 3.6, 5.2, 6.4], "optB88-vdW": [0.07, 0.84, 4.6, 6.1, 7.1], "RPBE": [0.04, 0.83, 4.7, 6.2, 7.2], "bonds_at_the_saddle": "C–H 1.55 Å", "log10_prefactor": 13.5}, {"step": "CH2CH* + H* → C2H4*", "times": "3", "rev-vdW-DF2": [-0.5, 0.58, 6.6, 7.7, 8.4], "r²SCAN+rVV10": [-0.42, 0.7, 5.3, 6.6, 7.5], "optB88-vdW": [-0.53, 0.61, 6.2, 7.4, 8.2], "RPBE": [-0.61, 0.57, 6.7, 7.8, 8.5], "bonds_at_the_saddle": "C–H 1.78 Å", "log10_prefactor": 12.8}, {"step": "C2H4* → C2H4(g)", "times": "3", "rev-vdW-DF2": [1.96, 1.96, -2.9, 0.6, 3.0], "r²SCAN+rVV10": [2.32, 2.32, -6.8, -2.6, 0.3], "optB88-vdW": [1.93, 1.93, -2.6, 0.9, 3.3], "RPBE": [4.5, 6.7, 8.2], "log10_prefactor": 17.8}, {"step": "2 H* → H2*", "times": "2", "rev-vdW-DF2": [0.8, 1.15, 1.7, 3.8, 5.2], "r²SCAN+rVV10": [1.01, 1.35, -0.4, 2.0, 3.7], "optB88-vdW": [0.84, 1.24, 0.8, 3.0, 4.6], "RPBE": [0.77, 1.17, 1.5, 3.6, 5.1], "bonds_at_the_saddle": "H–H 1.38 Å", "log10_prefactor": 13.9}, {"step": "H2* → H2(g)", "times": "2", "rev-vdW-DF2": [0.1, 0.1, 13.0, 13.1, 13.1], "r²SCAN+rVV10": [0.2, 0.2, 13.0, 13.1, 13.1], "optB88-vdW": [0.05, 0.05, 13.0, 13.1, 13.1], "RPBE": [-0.11, 0.0, 13.0, 13.1, 13.1], "log10_prefactor": 13.9}, {"step": "Ni* → Ni(s)", "reaction_energy_eV": {"rev-vdW-DF2": 0.43, "r²SCAN+rVV10": 0.46, "optB88-vdW": 0.39, "RPBE": 0.47}}, {"step": "1/2 Ni(s) + Si* → 1/2 NiSi2(s)", "times": "2", "reaction_energy_eV": {"rev-vdW-DF2": -0.22, "r²SCAN+rVV10": -0.22, "optB88-vdW": -0.22, "RPBE": -0.21}}]}, {"dose": "SiH3N(CH3)2", "sum": "2 SiH3N(CH3)2(g) + 2 N* → 4 HCN(g) + 7 H2(g) + 2 Si*", "steps": [{"step": "SiH3N(CH3)2(g) → SiH3N(CH3)2*", "times": "2", "rev-vdW-DF2": [-1.71, 0.0, 5.0, 4.9, 4.9], "r²SCAN+rVV10": [-2.05, 0.0, 5.0, 4.9, 4.9], "optB88-vdW": [-1.55, 0.0, 5.0, 4.9, 4.9], "RPBE": [-0.4, 0.0, 2.9, 2.3, 1.9]}, {"step": "SiH3N(CH3)2* → N(CH3)2* + SiH3*", "times": "2", "rev-vdW-DF2": [-0.11, 0.44, 9.5, 10.3, 10.9], "r²SCAN+rVV10": [-0.1, 0.47, 9.2, 10.1, 10.7], "optB88-vdW": [-0.2, 0.35, 10.4, 11.1, 11.5], "RPBE": [-0.17, 0.31, 10.8, 11.4, 11.8], "bonds_at_the_saddle": "N–Si 3.06 Å", "log10_prefactor": 14.1}, {"step": "N(CH3)2* → CH3NCH2* + H*", "times": "2", "rev-vdW-DF2": [-0.46, 0.71, 6.6, 7.8, 8.6], "r²SCAN+rVV10": [-0.68, 0.68, 7.0, 8.1, 8.8], "optB88-vdW": [-0.45, 0.71, 6.6, 7.8, 8.6], "RPBE": [-0.48, 0.66, 7.2, 8.2, 9.0], "bonds_at_the_saddle": "C–H 1.93 Å", "log10_prefactor": 14.1}, {"step": "CH3NCH2* → CH3NCH* + H*", "times": "2", "rev-vdW-DF2": [0.94, 5.1, 6.6, 7.6], "r²SCAN+rVV10": [0.21, 1.07, 3.7, 5.4, 6.7], "optB88-vdW": [0.2, 0.97, 4.8, 6.4, 7.4], "RPBE": [0.21, 0.96, 4.9, 6.4, 7.5], "bonds_at_the_saddle": "C–H 1.59 Å", "log10_prefactor": 14.8}, {"step": "CH3NCH* → CH2NCH* + H*", "times": "2", "rev-vdW-DF2": [0.08, 5.7, 6.8, 7.6], "r²SCAN+rVV10": [-0.08, 0.71, 6.1, 7.1, 7.9], "optB88-vdW": [0.12, 0.8, 5.1, 6.3, 7.1], "RPBE": [0.33, 0.94, 3.7, 5.1, 6.1], "bonds_at_the_saddle": "C–H 1.61 Å", "log10_prefactor": 13.4}, {"step": "CH2NCH* → CH2NC* + H*", "times": "2", "rev-vdW-DF2": [0.38, 1.18, 2.0, 4.0, 5.4], "r²SCAN+rVV10": [0.31, 1.22, 1.6, 3.7, 5.1], "optB88-vdW": [1.25, 1.2, 3.4, 4.9], "RPBE": [0.34, 1.24, 1.4, 3.5, 5.0], "bonds_at_the_saddle": "C–H 1.87 Å", "log10_prefactor": 14.4}, {"step": "CH2NC* → CN* + CH2*", "times": "2", "rev-vdW-DF2": [-0.43, 1.12, 2.7, 4.7, 6.1], "r²SCAN+rVV10": [-0.58, 1.15, 2.5, 4.5, 5.9], "optB88-vdW": [-0.5, 1.06, 3.4, 5.2, 6.6], "RPBE": [-0.47, 1.14, 2.6, 4.6, 6.0], "bonds_at_the_saddle": "N–C 2.37 Å", "log10_prefactor": 14.6}, {"step": "SiH3* → SiH2* + H*", "times": "2", "rev-vdW-DF2": [-0.71, 8.7, 9.4, 9.8], "r²SCAN+rVV10": [-0.95, 0.38, 9.1, 9.7, 10.1], "optB88-vdW": [-0.67, 0.48, 8.0, 8.8, 9.3], "RPBE": [-0.66, 0.47, 8.0, 8.8, 9.4], "bonds_at_the_saddle": "Si–H 2.10 Å", "log10_prefactor": 13.0}, {"step": "SiH2* → SiH* + H*", "times": "2", "rev-vdW-DF2": [-0.16, 0.15, 11.5, 11.7, 11.9], "r²SCAN+rVV10": [-0.13, 0.18, 11.1, 11.4, 11.6], "optB88-vdW": [-0.15, 0.17, 11.3, 11.5, 11.7], "RPBE": [-0.17, 0.16, 11.4, 11.6, 11.8], "bonds_at_the_saddle": "Si–H 1.89 Å", "log10_prefactor": 13.0}, {"step": "CH2* → CH* + H*", "times": "2", "rev-vdW-DF2": [0.21, 0.82, 5.4, 6.8, 7.7], "r²SCAN+rVV10": [0.13, 0.87, 4.9, 6.3, 7.3], "optB88-vdW": [0.22, 0.9, 4.6, 6.1, 7.1], "RPBE": [0.3, 0.92, 4.4, 5.9, 7.0], "bonds_at_the_saddle": "C–H 1.73 Å", "log10_prefactor": 14.0}, {"step": "SiH* → Si* + H*", "times": "2", "rev-vdW-DF2": [-0.1, 0.12, 11.7, 11.8, 12.0], "r²SCAN+rVV10": [-0.2, 0.1, 11.9, 12.0, 12.1], "optB88-vdW": [-0.05, 0.16, 11.3, 11.5, 11.7], "RPBE": [-0.04, 0.22, 10.6, 10.9, 11.2], "bonds_at_the_saddle": "Si–H 1.96 Å", "log10_prefactor": 12.9}, {"step": "CN* + H* → HCN*", "times": "2", "rev-vdW-DF2": [-0.17, 1.03, 2.7, 4.6, 5.9], "r²SCAN+rVV10": [-0.1, 1.17, 1.2, 3.3, 4.8], "optB88-vdW": [-0.18, 1.06, 2.3, 4.2, 5.6], "RPBE": [-0.28, 0.91, 4.0, 5.6, 6.8], "bonds_at_the_saddle": "C–H 1.54 Å", "log10_prefactor": 13.6}, {"step": "CH* + N* → HCN*", "times": "2", "rev-vdW-DF2": [0.76, 1.83, -6.4, -3.0, -0.6], "r²SCAN+rVV10": [0.87, 2.09, -9.1, -5.3, -2.5], "optB88-vdW": [0.76, 1.87, -6.8, -3.3, -0.9], "RPBE": [0.56, 1.82, -6.3, -3.0, -0.6], "bonds_at_the_saddle": "C–N 1.93 Å", "log10_prefactor": 13.1}, {"step": "HCN* → HCN(g)", "times": "4", "rev-vdW-DF2": [1.77, 1.77, -1.4, 1.8, 4.0], "r²SCAN+rVV10": [2.07, 2.07, -4.5, -0.8, 1.8], "optB88-vdW": [1.76, 1.76, -1.2, 1.9, 4.1], "RPBE": [1.19, 1.19, 4.8, 6.9, 8.3], "log10_prefactor": 17.4}, {"step": "2 H* → H2*", "times": "7", "values": "as above"}, {"step": "H2* → H2(g)", "times": "7", "values": "as above"}]}]}, "competing_reactions": {"fastest_steps_of_each_reactant_and_ligand": {"Ni(iPr-amd)2*": [{"step": "Ni(iPr-amd)2* → Ni(iPr-amd)* + iPr-amd*", "values": "as above"}, {"step": "Ni(iPr-amd)2* + H* → Ni(iPr-amd)* + HiPr-amd*", "note": "Its top isn't a converged saddle, but is held where a learned potential's was.", "rev-vdW-DF2": [-1.85, 0.66, 5.2, 6.4, 7.3], "r²SCAN+rVV10": [-1.99, 0.66, 5.3, 6.4, 7.3], "optB88-vdW": [-1.57, 0.96, 2.0, 3.8, 5.0], "RPBE": [0.4, 8.0, 8.7, 9.2], "log10_prefactor": 12.2}, {"step": "Ni(iPr-amd)2* → Ni(CH3CH(CH2)NC(CH3)NCH(CH3)CH3)(iPr-amd)* + H*", "rev-vdW-DF2": [-0.95, 0.97, 3.5, 5.1, 6.3], "r²SCAN+rVV10": [-1.22, 0.93, 4.0, 5.5, 6.6], "optB88-vdW": [-0.81, 1.21, 1.0, 3.0, 4.5], "RPBE": [5.8, 7.0, 7.9], "bonds_at_the_saddle": "C–H 1.64 Å", "log10_prefactor": 13.7}, {"step": "Ni(iPr-amd)2* → Ni(iPr-amd)2(g)", "rev-vdW-DF2": [4.24, 4.24, -22.2, -14.4, -8.9], "r²SCAN+rVV10": [4.64, 4.64, -26.4, -17.9, -11.9], "optB88-vdW": [4.41, 4.41, -24.0, -15.9, -10.2], "RPBE": [13.0, 13.1, 13.1], "log10_prefactor": 22.9}], "SiH3N(CH3)2*": [{"step": "SiH3N(CH3)2* → SiH2N(CH3)2* + H*", "rev-vdW-DF2": [-0.72, 0.03, 13.0, 13.1, 13.1], "r²SCAN+rVV10": [-0.83, 0.04, 13.0, 13.0, 13.1], "optB88-vdW": [-0.73, 0.04, 13.0, 13.0, 13.1], "RPBE": [-0.72, 0.08, 12.6, 12.7, 12.8], "bonds_at_the_saddle": "Si–H 2.42 Å", "log10_prefactor": 13.3}, {"step": "SiH3N(CH3)2* → N(CH3)2* + SiH3*", "values": "as above"}, {"step": "SiH3N(CH3)2* → SiH3N(CH3)2(g)", "rev-vdW-DF2": [1.71, 1.71, 1.1, 4.2, 6.4], "r²SCAN+rVV10": [2.05, 2.05, -2.5, 1.3, 3.9], "optB88-vdW": [1.55, 1.55, 2.8, 5.6, 7.6], "RPBE": [0.4, 0.4, 13.0, 13.1, 13.1], "log10_prefactor": 19.3}], "iPr-amd*": [{"step": "iPr-amd* → CH3CH(CH3)NCCH3* + CH3CH(CH3)N*", "values": "as above"}, {"step": "iPr-amd* → CH3CH(CH2)NC(CH3)NCH(CH3)CH3* + H*", "rev-vdW-DF2": [-0.49, 0.99, 3.1, 4.7, 5.9], "r²SCAN+rVV10": [-0.66, 1.0, 3.0, 4.6, 5.8], "optB88-vdW": [-0.45, 1.09, 2.1, 3.8, 5.1], "RPBE": [-0.5, 1.13, 1.7, 3.5, 4.8], "bonds_at_the_saddle": "C–H 1.67 Å", "log10_prefactor": 13.4}]}, "the_precursor_alone": {"about": "One dose and purge of the precursor on the clean face at 400 °C, in rev-vdW-DF2's simulation.", "gases_given_off_less_taken_up_per_nm2": {"H2(g)": 7.6, "Ni(iPr-amd)2(g)": -2.6, "CH3CH(CH3)NCHCH3(g)": 1.8, "CH3CCH(g)": 1.3, "CH3CN(g)": 1.2, "CH3CH(CH3)NCCH2(g)": 0.76}, "left_on_each_nm2": {"N*": 3.2, "CH2CCH*": 2.6, "SiN(C(CH3)(NCH(CH3)2))(CH(CH3)2)*": 1.6, "Si*": 0.79, "Ni*": 0.48}, "one_of_its_routes": "5 NiSi(s) + Ni(iPr-amd)2(g) → 3 Ni2Si(s) + 2 SiN(C(CH3)(NCH(CH3)2))(CH(CH3)2)*", "steps": [{"step": "Ni(iPr-amd)2(g) → Ni(iPr-amd)2*", "values": "as above"}, {"step": "Ni(iPr-amd)2* → Ni(iPr-amd)* + iPr-amd*", "values": "as above"}, {"step": "Ni(iPr-amd)* → Ni* + iPr-amd*", "values": "as above"}, {"step": "Ni* → Ni(s)", "values": "as above"}, {"step": "2 NiSi(s) → Ni2Si(s) + Si*", "times": "5/2", "reaction_energy_eV": {"rev-vdW-DF2": 0.1, "r²SCAN+rVV10": 0.01, "optB88-vdW": 0.14, "RPBE": 0.05}}, {"step": "iPr-amd* + Si* → SiN(C(CH3)(NCH(CH3)2))(CH(CH3)2)*", "times": "2", "rev-vdW-DF2": [0.24, 4.3, 5.7, 6.7], "r²SCAN+rVV10": [0.35, 0.8, 3.8, 5.3, 6.3], "optB88-vdW": [0.3, 0.89, 2.8, 4.5, 5.6], "RPBE": [0.3, 9.1, 9.7, 10.1], "bonds_at_the_saddle": "N–Si 2.23 Å", "log10_prefactor": 12.3}, {"step": "1/2 Ni(s) + Si* → 1/2 NiSi2(s)", "times": "2", "values": "as above"}, {"step": "2/3 NiSi2(s) → 1/3 Ni2Si(s) + Si*", "times": "3/2", "reaction_energy_eV": {"rev-vdW-DF2": -0.15, "r²SCAN+rVV10": -0.14, "optB88-vdW": -0.12, "RPBE": -0.15}}]}, "by_thermodynamics": {"about": "Each reactant's most favourable overall reaction by itself or with the film, whatever its rate, among the calculated solids and this network's gases, by rev-vdW-DF2's free energy at 300 °C.", "Ni(iPr-amd)2": {"reaction": "39 NiSi(s) + Ni(iPr-amd)2(g) → 20 Ni2Si(s) + Si3N4(s) + 16 SiC(s) + 17 H2(g)", "electronic energy, and free energy at 200, 300 and 400 °C with each gas at 1 bar, in eV": {"rev-vdW-DF2": [-6.09, -18.01, -19.75, -21.46], "r²SCAN+rVV10": [-8.23, -20.15, -21.89, -23.6], "optB88-vdW": [-7.75, -19.67, -21.41, -23.12], "RPBE": [-1.2, -13.12, -14.86, -16.57]}, "agreement": "The functionals agree on the sign at 300 °C, where they differ by up to 7.03 eV, or 36% of its mean size."}, "SiH3N(CH3)2": {"reaction": "7/2 NiSi(s) + SiH3N(CH3)2(g) → 7/4 Ni2Si(s) + 1/4 Si3N4(s) + 2 SiC(s) + 9/2 H2(g)", "electronic energy, and free energy at 200, 300 and 400 °C with each gas at 1 bar, in eV": {"rev-vdW-DF2": [-1.51, -3.78, -4.11, -4.44], "r²SCAN+rVV10": [-1.75, -4.02, -4.35, -4.69], "optB88-vdW": [-1.69, -3.96, -4.29, -4.62], "RPBE": [-0.45, -2.72, -3.38]}}}, "decomposition_in_the_gas": {"method": "Single points in Gaussian bases in our DFT code, on PBE0-D3(BJ) structures, for the single steps that a search with the learned potential OrbMol-v2 found likeliest. Saddles have transition-state theory's rates, and bonds that break without one a ceiling, from rejoining at every collision. The rates are for 10 Pa of the vapour in 100 Pa of N2, and are forward ones alone, so less is lost where the products rejoin. Surfaces, chains and routes of several steps aren't counted, and can be far faster. Against 5 measured rates of silanes' and aluminium alkyls' eliminations at high pressure, the rates were off by a mean factor of 18.1 in ωB97M-V, 19.8 in PBE0-D3(BJ) and 86.0 in r²SCAN-D4. As free-energy barriers, in ωB97M-V, 8 differences between them of over 0.2 eV (0.68 on average) were 29% off, and 100% had the right sign. So ωB97M-V missed our pass mark (tenfold, with differences under 50% off and 85% right in sign). No transition metal's rate was checked, nor the slowing at low pressure. These rates aren't in the simulation.", "Ni(iPr-amd)2": {"no_result": "It isn't given here."}, "SiH3N(CH3)2": {"fastest_at_400_°C": "SiH3N(CH3)2 → SiHN(CH3)2 + H2", "log10 of the calculated channels' forward rate per second at 200, 300 and 400 °C": {"ωB97M-V": [-14.8, -9.8, -6.3], "PBE0-D3(BJ)": [-13.4, -8.7, -5.3], "r²SCAN-D4": [-12.9, -8.3, -4.9], "ωB97M(2)": [-15.8, -10.6, -7.0], "CCSD(T)": [-15.0, -10.0, -6.5]}}}}, "simulated_growth": {"about": "Simulated every 25 °C. Growth is the metal's atoms a nm² in the last cycle, and counts from 0.15. It's unlimited, as in chemical vapour deposition, if it's over 30 or if a dose of the precursor by itself still deposits over a quarter as much after 200 to 1,900 s of it, on the shared steps, which lack any traps or routes that this cycle's add. That deposit may then still be changing, by tenfold or more. What one reactant deposits otherwise is named at about that share, and etching is a net loss of the metal. Such rates assume an endless supply of gas. Self-limited growth needn't be saturated, since the cycle may clear the residues that stop a reactant by itself. A window is where growth is self-limited, the metal's share of the deposit is within 9 at.% of the film's, the precursor doesn't go on depositing with its residues, and no foreign solid is named. One is named only if it's favoured at the end of every dose (in unlimited growth, of the precursor's), among the elements and the incomplete set of compounds, nearly all binary, that were calculated. The face also has to hold over one atom a nm² of each of its foreign elements, even if only in whole ligands, so a solid may be favoured within a window too. Of several, the one that gains most for each of its atoms is named, though another may be more stable. Wherever growth passed those tests as self-limited, up to five cycles were also run with the precursor's dose 100 times as long, and likewise with that of any co-reactant with Al or Zn. The precursor's part of a deposit is its metal, and that co-reactant's is all the rest. Unless that part was then under 4.5 atoms a nm², or under 7.5 times the usual growth, whole runs followed with the dose 10 and 100 times as long, and one that swings gives its mean. A rise from one length to the next is steep if each usual dose's length adds over 0.15 atoms a nm², and over a quarter of the usual growth. Growth doesn't count as self-limited where that part passes 45 atoms a nm² (80 for the precursor on a metal, with a co-reactant of Si or B, or with one of Al or Zn where the precursor alone deposits under 0.15) with or after a steep rise, even if it then levels off. Where the hundredfold dose gave under 45, but over 13.5 and over 22.5 times the usual growth, a dose 1,000 times as long was run too, which counts only if its own rise is steep. All those runs start from the clean face, which a longer dose can poison sooner, so a rise can be missed. The amounts are given up to 400 °C, and not for the further runs. All four functionals put every checked deposition from a halide, a carbonyl or RuO4 too far uphill, by about half of its enthalpy's mean size, so a lack of growth, or etching, may be false even where they agree.", "doubt": "Any metal from the precursor by itself grows at this compound face's rates, though it would soon cover the face, so such growth may be false. At 325 to 400 °C in rev-vdW-DF2; 400 to 550 °C in r²SCAN+rVV10; 350 to 400 °C in optB88-vdW the deposit rises in step with the precursor's dose, though the precursor alone deposits almost nothing. That run has only the shared steps, and may crowd the precursor's own O, N or Si differently, so either result may be false. As the precursor lands, a ligand already lets go of much of its hold on the metal, so its binding includes that, and its first barriers aren't those of the whole molecule. Whether a search finds such a form is partly chance, and can make similar precursors' binding differ by over 2 eV. The precursor's carbon has no sink in the model's main runs, so any that stays shuts the face, and limits the growth by assumption. A lack of deposition by the precursor alone, or a window's upper end, is therefore no sign that it's stable. In the other limit, if its carbon can also become graphite with no barrier, which may be too easy, the precursor alone still stops up to 650 °C in rev-vdW-DF2. Other residues, or fragments that don't reach bare C, can still shut the face, so that is no sign of stability either. In rev-vdW-DF2 at 400 °C a dose converts or removes nearly all of the main solid in the one layer within reach, so with a deeper reach it might go on.", "rev-vdW-DF2": {"outcomes": {"50 to 100 °C": "no growth of NiSi, with solid Si3N4 favoured", "125 to 225 °C": "no growth of NiSi, with solid C favoured", "250 °C": "no growth of NiSi, with solid Si3N4 favoured", "275 to 300 °C": "self-limited growth, off the film's composition, with solid SiC favoured", "325 to 350 °C": "growth, off the film's composition, with solid SiC favoured; the deposit rises steeply with a longer dose of Ni(iPr-amd)2, to several layers", "375 °C": "growth, off the film's composition, with solid C favoured; the deposit rises steeply with a longer dose of Ni(iPr-amd)2, to several layers", "400 °C": "growth, off the film's composition, with solid C favoured; a dose converts or removes nearly all of the main solid within reach, so the amounts may depend on that assumed depth; the deposit rises steeply with a longer dose of Ni(iPr-amd)2, to several layers", "425 to 650 °C": "unlimited growth, off the film's composition, with solid C favoured; a dose converts or removes nearly all of the main solid within reach, so the amounts may depend on that assumed depth"}, "°C": [100, 150, 200, 250, 300, 350, 400], "Ni in a cycle": [0, 0, 0, 0.1, 4.0, 22], "Si in a cycle": [0, 0, 0, 0.21, 2.4, 8.1, 44], "Ni from the precursor alone, with no sink for its carbon": [0, 0, 0, 0, 0, 0, 0], "Ni from the precursor alone, if its residues can form solids, and its carbon graphite, with no barrier": [0, 0, 0, 0, 0, 0, 0], "atoms a nm² in a cycle with longer doses of Ni(iPr-amd)2": {"275 °C": {"times as long": [1, 10, 100], "Ni": [0.43, 1.5, 5.9], "Si": [0.86, 3.0, 12]}, "300 °C": {"times as long": [1, 10, 100], "Ni": [3.3, 15], "Si": [2.4, 6.7, 30]}, "325 °C": {"times as long": [1, 10, 100], "Ni": [2.2, 8.0, 55], "Si": [4.5, 16, 110]}, "350 °C": {"times as long": [1, 10, 100], "Ni": [4.0, 22, 200], "Si": [8.1, 45, 400]}, "375 °C": {"times as long": [1, 10, 100], "Ni": [8.4, 73, 690], "Si": [17, 150, 1400]}, "400 °C": {"times as long": [1, 10, 100], "Ni": [22, 220, 2200], "Si": [44, 440, 4300]}}, "still_changing_in_the_last_cycle": "75 °C", "C left in broken ligands by its first dose": [27, 27, 27, 27, 23, 23, 21], "at_250_°C_where_the_cycles_give_no_growth": {"left_on_each_nm2": {"Si*": 12, "CH2C(CH2)N*": 2.9}, "most_limiting_step": "CH3C(CH)N* → CH3CN* + CH*, in the dose and purge of SiH3N(CH3)2. Its barrier on the bare face is 1.28 eV. Made ten times faster both ways, it raises the growth a few cycles later from 0.1 to 1.5, the most of 33 tried that pile up no residue. Over the last 20 of 200 more cycles the mean growth is 0.67 with that haste, and 0.1 without."}}, "r²SCAN+rVV10": {"outcomes": {"50 to 175 °C": "no growth of NiSi, with solid Si3N4 favoured", "200 to 225 °C": "no growth of NiSi, with solid C favoured", "250 °C": "no growth of NiSi, with solid Si3N4 favoured", "275 °C": "self-limited growth, off the film's composition, with solid Si3N4 favoured", "300 to 350 °C": "no growth of NiSi, with solid SiC favoured", "375 to 450 °C": "growth, off the film's composition, with solid SiC favoured; the deposit rises steeply with a longer dose of Ni(iPr-amd)2, to several layers", "475 to 550 °C": "growth, off the film's composition, with solid C favoured; the deposit rises steeply with a longer dose of Ni(iPr-amd)2, to several layers", "575 °C": "unlimited growth, off the film's composition, with solid Si3N4 favoured; a dose converts or removes nearly all of the main solid within reach, so the amounts may depend on that assumed depth", "600 to 650 °C": "unlimited growth, off the film's composition, with solid C favoured; a dose converts or removes nearly all of the main solid within reach, so the amounts may depend on that assumed depth"}, "°C": [100, 150, 200, 250, 300, 350, 400], "Ni in a cycle": [0, 0, 0, 0.0054, 0.098, 0.12, 0.34], "Si in a cycle": [0, 0, 0, 0.011, 0.67], "Ni from the precursor alone, with no sink for its carbon": [0.02, 0, 0, 0, 0, 0, 0], "Ni from the precursor alone, if its residues can form solids, and its carbon graphite, with no barrier": [0.02, 0, 0, 0, 0, 0, 0], "atoms a nm² in a cycle with longer doses of Ni(iPr-amd)2": {"375 °C": {"times as long": [1, 10, 100, 1000], "Ni": [20, 380], "Si": [0.45, 2.0, 39, 750]}, "400 °C": {"times as long": [1, 10, 100], "Ni": [0.34, 2.1, 49], "Si": [0.67, 4.2, 98]}}, "still_changing_in_the_last_cycle": "275 to 300 °C", "earlier_cycles_that_did_grow_where_the_last_doesn't,_if_ten_or_more": {"300 °C": 59, "325 °C": 15, "350 °C": 13}, "C left in broken ligands by its first dose": [16, 27, 27, 27, 27, 24, 24], "at_250_°C_where_the_cycles_give_no_growth": {"left_on_each_nm2": {"Si*": 15, "CH2C(CH2)N*": 2.6, "CH2C(CH)N*": 0.68, "CH3C(CH)N*": 0.39}, "most_limiting_step": "CH3C(CH)N* → CH3CN* + CH*, in the dose and purge of SiH3N(CH3)2. Its barrier on the bare face is 1.32 eV. Made ten times faster both ways, it raises the growth a few cycles later from 0.0055 to 0.26, the most of 40 tried that pile up no residue. Over the last 20 of 200 more cycles the mean growth is 0.19 with that haste, and 0.0065 without."}}, "optB88-vdW": {"outcomes": {"50 to 225 °C": "no growth of NiSi, with solid Si3N4 favoured", "250 to 275 °C": "self-limited growth, off the film's composition, with solid Si3N4 favoured", "300 to 325 °C": "self-limited growth, off the film's composition, with solid SiC favoured", "350 to 375 °C": "growth, off the film's composition, with solid SiC favoured; the deposit rises steeply with a longer dose of Ni(iPr-amd)2, to several layers", "400 °C": "growth, off the film's composition, with solid C favoured; a dose converts or removes nearly all of the main solid within reach, so the amounts may depend on that assumed depth; the deposit rises steeply with a longer dose of Ni(iPr-amd)2, to several layers", "425 to 625 °C": "unlimited growth, off the film's composition, with solid C favoured; a dose converts or removes nearly all of the main solid within reach, so the amounts may depend on that assumed depth", "650 °C": "unlimited growth, with solid C favoured; a dose converts or removes nearly all of the main solid within reach, so the amounts may depend on that assumed depth"}, "°C": [100, 150, 200, 250, 300, 350, 400], "Ni in a cycle": [0, 0, 0, 0.79, 2.4, 5.9, 27], "Si in a cycle": [0, 0, 0, 1.6, 4.8, 12, 53], "Ni from the precursor alone, with no sink for its carbon": [0, 0, 0, 0.0053, 0, 0, 0], "Ni from the precursor alone, if its residues can form solids, and its carbon graphite, with no barrier": [0, 0, 0, 0, 0, 0, 0], "atoms a nm² in a cycle with longer doses of Ni(iPr-amd)2": {"325 °C": {"times as long": [1, 10, 100], "Ni": [3.6, 9.4, 49], "Si": [7.1, 19, 98]}, "350 °C": {"times as long": [1, 10, 100], "Ni": [5.9, 23, 180], "Si": [12, 46, 370]}, "375 °C": {"times as long": [1, 10, 100], "Ni": [11, 72, 680], "Si": [23, 140, 1400]}, "400 °C": {"times as long": [1, 10, 100], "Ni": [27, 230, 2200], "Si": [53, 460, 4500]}}, "C left in broken ligands by its first dose": [27, 27, 27, 27, 22, 16, 15], "at_225_°C_where_the_cycles_give_no_growth": {"left_on_each_nm2": {"Si*": 13, "CH2C(CH2)N*": 3.2, "CH3C(CH)N*": 0.34}, "most_limiting_step": "CH3C(CH)N* → CH3CN* + CH*, in the dose and purge of SiH3N(CH3)2. Its barrier on the bare face is 1.30 eV. Made ten times faster both ways, it raises the growth a few cycles later from 0.0054 to 0.19, the most of 3 tried that pile up no residue. Over the last 20 of 200 more cycles the mean growth is 0.21 with that haste, and 0.0054 without."}}, "RPBE": {"°C": [100, 150, 200, 250, 300, 350, 400], "Ni in a cycle": [0, 0.0075, 0.92, 0.51, 0.26], "Si in a cycle": [0.0058, 0.015, 0.62, 0.96, 0.56, 0.49], "Ni from the precursor alone, with no sink for its carbon": [0, 0.026, 0, 0, 0], "Ni from the precursor alone, if its residues can form solids, and its carbon graphite, with no barrier": [0, 0, 0.022, 0, 0, 0], "atoms a nm² in a cycle with longer doses of Ni(iPr-amd)2": {"225 °C": {"times as long": [1, 10, 100], "Ni": [8.5], "Si": [1.3, 8.7]}, "250 °C": {"times as long": [1, 10, 100, 1000], "Ni": [3.1, 25, 3.5], "Si": [0.62, 3.3, 26, 0.071]}, "275 °C": {"times as long": [1, 10, 100, 1000], "Ni": [0.81, 6.2, 32, 15], "Si": [0.84, 6.4, 32, 0.18]}, "325 °C": {"times as long": [1, 10, 100, 1000], "Ni": [0.74, 6.9, 18, 84], "Si": [0.78, 3.8, 9.5, 42]}, "350 °C": {"times as long": [1, 10, 100, 1000], "Ni": [0.51, 4.8, 23, 150], "Si": [0.56, 2.9, 14, 120]}, "375 °C": {"times as long": [1, 10, 100, 1000], "Ni": [0.35, 3.3, 25, 190], "Si": [0.51, 2.9, 16, 130]}, "400 °C": {"times as long": [1, 10, 100, 1000], "Ni": [0.26, 2.5, 24, 200], "Si": [0.49, 2.5, 16, 120]}}, "still_changing_in_the_last_cycle": "100 to 125 and 175 °C", "C left in broken ligands by its first dose": [3.5, 0.53, 0.39, 0.26], "at_175_°C_where_the_cycles_give_no_growth": {"most_limiting_step": "None was confirmed. Making CH3C(CH)N* → CH3CN* + CH* ten times faster both ways raises the growth a few cycles later from 0.036 to 0.084, the most of 28 tried that pile up no residue, but that gain fades. Over the last 20 of 200 more cycles the mean growth is 0.041 with that haste, and 0.032 without. No other step was followed so long."}}, "rev-vdW-DF2, if every adsorbate crowds every other": {"50 °C": "no growth of NiSi", "75 to 125 °C": "no growth of NiSi, with solid Si3N4 favoured", "150 °C": "no growth of NiSi", "175 °C": "no growth of NiSi, with solid SiC favoured", "200 to 225 °C": "no growth of NiSi, with solid Si3N4 favoured", "250 °C": "no growth of NiSi, with solid C favoured", "275 to 300 °C": "no growth of NiSi", "325 to 525 °C": "no growth of NiSi, with solid Si3N4 favoured", "550 to 650 °C": "no growth of NiSi"}}, "one_simulated_cycle": {"about": "Cycle 7 of rev-vdW-DF2's simulation at 350 °C, on each nm². Only the largest amounts are given.", "doses": [{"dose": "Ni(iPr-amd)2", "gases_given_off_less_taken_up": {"H2(g)": 13, "CH3CH(CH3)NCCH2(g)": 6.7, "CH3CN(g)": 4.3, "Ni(iPr-amd)2(g)": -4.0, "C2H4(g)": 2.8, "CH3CCH(g)": 1.9, "C2H2(g)": 1.4}, "left_after_its_purge": {"Si*": 7.6, "N*": 3.1, "CH2CCH*": 1.4, "C2*": 1.3, "C*": 0.3}, "change_in_solids": {"NiSi2(s)": 3.2, "NiSi(s)": 0.77}}, {"dose": "SiH3N(CH3)2", "gases_given_off_less_taken_up": {"H2(g)": 25, "HCN(g)": 11, "SiH3N(CH3)2(g)": -8.1, "C2H4(g)": 3.5, "CH3CN(g)": 0.28, "CH3CHCH2(g)": 0.013}, "left_after_its_purge": {"Si*": 15, "C2*": 1.6, "CH*": 0.48, "CH2C*": 0.34, "CH2CCH*": 0.3}, "change_in_solids": {"NiSi2(s)": 0.78, "NiSi(s)": -0.77}}]}, "simulated_window_up_to_400_°C": {"rev-vdW-DF2": "none", "r²SCAN+rVV10": "none", "optB88-vdW": "none", "rev-vdW-DF2, if every adsorbate crowds every other": "none", "self-limited growth, without the window's other conditions": {"rev-vdW-DF2": "275 to 300 °C", "r²SCAN+rVV10": "275 °C", "optB88-vdW": "250 to 325 °C"}}}